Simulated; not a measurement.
{"step": "Al(Me-amd)I2* → Al(Me-amd)I* + I*", "abbreviations": {"Me-amd": "N,N'-dimethylacetamidinate, C4H9N2"}, "face": "θ-CuAl₂(101)", "about": "Part of a network of reactions for the thermal atomic layer deposition of CuAl2 on itself. The slab was cut from the crystal at rev-vdW-DF2's lattice (a = 6.044, c = 4.870 Å), and is 6.3 Å thick, with its lowest 42% of atoms held and Al and Cu outermost. In rev-vdW-DF2 its surface energy is 20% above that of the lowest face that was tried, (001), at chemical potentials midway between those of the film's equilibria with its two neighbouring solids. In rev-vdW-DF2's tests of this slab with Cl, CO and an adatom, a finer k-mesh than the energies' moved an energy of adsorption by up to 0.03 eV (2.5%), a wider cell (where the site was the same) by 0.01 eV (1.1%), and more held layers by 0.11 eV (10.4%), where the percentages are of those energies' mean size. By rev-vdW-DF2's static energies this ending would take up more Al even at the film's Al-poor limit, so a lone fragment here binds to a face that would probably be partly covered. The film is taken to be this form of the crystal, though it may grow in another, or be amorphous.", "method": "Plane-wave PAW DFT in our DFT code. rev-vdW-DF2 made the structures and vibrations, from starts that learned potentials proposed, and r²SCAN+rVV10, optB88-vdW and RPBE are single points on those structures. optB88-vdW is close kin to rev-vdW-DF2, so their agreement shows little, and RPBE has no dispersion, so it binds large fragments too weakly. A star marks what is adsorbed. Each fragment is alone in its cell on a clean face, where a film that grows is crowded and rough. Energies are electronic, with no zero-point energy unless they say so. The slab is Al48Cu24, with its lowest 30 atoms held, in a cell of 1.41 nm² by 25 Å, with a dipole correction. Its k-mesh is 2×2 shifted for structures and 3×3 shifted for energies, which are extrapolated from a Gaussian smearing of 0.2 eV. Each energy had a search for lower electronic states. rev-vdW-DF2's also tested for a magnet, and the other methods have spin only where it found one. Wavenumbers are with the slab held still, so by the reduced mass the stretch of a bond to one of its atoms is too low, by up to about half where that atom is much the lighter. Reactants and products are each at their lowest found, and apart, from runs that aren't among those timed here. Free molecules and solids were relaxed in rev-vdW-DF2 too, in cells and meshes of their own, and each method has one cutoff for them and the slab. Atoms count as bonded within 1.22 times the sum of their covalent radii plus 0.1 Å, and hollows of different stacking aren't told apart.", "search": "The learned potential PET-MAD began 18 scans and 40 guesses with the bonds half made, and refined the lowest, which it also tried at 24 other places. Another learned potential climbed from 32 copies of the lowest tops. DFT tried 4 of the lowest paths, and a lower one may exist. Moves between sites and conformers are taken to be faster than the step. One calculator jumped between all these structures, which is the likely cause of any warning on its trajectory's energy.", "known_errors": ["Against 15 barriers of small molecules on Ru, Rh, Ir and NiAl, derived from measurements (three are those of functionals that match molecular beams, one of them RPBE), the mean absolute error was 0.41 eV (46% of the mean size) in rev-vdW-DF2, 0.50 (55%) in r²SCAN+rVV10, 0.35 (39%) in optB88-vdW and 0.16 (18%) in RPBE. On average rev-vdW-DF2 put the 7 from the gas 0.56 eV (77%) too low, the 5 splittings on the surface 0.29 eV (31%) too low and the 3 recombinations 0.28 eV (22%) too high. In rev-vdW-DF2, 29 differences between them of over 0.2 eV (0.87 on average) were 58% off, and 86% had the right sign. So rev-vdW-DF2 missed our pass mark (0.2 eV and 25%, with differences under 50% off and 85% right in sign). RPBE met it. Trends between faces are barely tested. No measured case had a halogen, a precursor or a large ligand, or was on Mo or a silicide.", "In all 26 whole reactions that were checked against tabulated enthalpies (of metal halides, carbonyls and RuO₄), all four methods put the way from the gaseous precursor to the film too far uphill, by a mean 1.6 to 1.9 eV a molecule (47% to 57% of the mean size). Their spread doesn't show this error, and how it's shared among the steps is unknown.", "A random 162 steps were searched again on PET-MAD alone, about three times as hard and from another seed. In rev-vdW-DF2 its top was over 0.1 eV lower (about 14% of a typical barrier) in 24, and that much higher in 11. Only 10 of the lower ones were converged saddles that lead to the products, and those were at most 0.5 eV lower.", "As a test of the program alone, VASP made r²SCAN+rVV10 single points on the same structures for 1099 steps of smaller fragments without spin. Its barriers differed from our DFT code's by a mean 0.004 eV (0.6% of their mean size), and by at most 0.03."], "outcome": "The top is a saddle that was converged on DFT's forces, with a negative curvature along its mode. DFT relaxations from its two sides gave the structures before and after it. Those could stop at 0.05 eV/Å, so either may be a shelf and no true minimum.", "top_above_the_reactants_eV": {"rev-vdW-DF2": 0.08, "r²SCAN+rVV10": 0.01, "optB88-vdW": 0.08, "RPBE": 0.06, "range": "0.07 eV, of values near zero (0.07 eV without RPBE)"}, "top_above_the_free_molecule_eV": {"rev-vdW-DF2": -1.66, "r²SCAN+rVV10": -1.93, "optB88-vdW": -1.75, "RPBE": -0.02, "range": "1.91 eV, 143% of their mean size (0.27 eV without RPBE)", "signs": "too near zero to tell"}, "reaction_energy_eV": {"rev-vdW-DF2": -0.12, "r²SCAN+rVV10": -0.3, "optB88-vdW": -0.08, "RPBE": -0.27, "range": "0.22 eV, 114% of their mean size (0.22 eV without RPBE)", "signs": "agree"}, "rates": {"about": "By transition-state theory, at kT/h over the highest in free energy of the top and the two sides, with no tunnelling, diffusion or count of equivalent paths. Where two fragments meet, a constant is per site, and is to be multiplied by both coverages. The adsorbate's atoms vibrate harmonically on a rigid slab, with imaginary modes and those under 50 cm⁻¹ raised to that, which understates the entropy of what is loosely bound.", "°C": [200, 300, 400], "forward": {"rev-vdW-DF2_zero_point_change_to_the_top_eV": -0.02, "rev-vdW-DF2_prefactor_over_the_top_at_300_°C_per_s": "4.0e+12", "log10_rate_constant_per_s": {"rev-vdW-DF2": [12.0, 12.1, 12.2], "r²SCAN+rVV10": [12.7, 12.7, 12.7], "optB88-vdW": [12.0, 12.1, 12.2], "RPBE": [12.1, 12.2, 12.3], "range": [0.7, 0.6, 0.5], "range_without_RPBE": [0.7, 0.6, 0.5]}}, "backward": {"rev-vdW-DF2_zero_point_change_to_the_top_eV": 0.0, "rev-vdW-DF2_prefactor_over_the_top_at_300_°C_per_s": "1.3e+12", "log10_rate_constant_per_s": {"rev-vdW-DF2": [10.0, 10.4, 10.6], "r²SCAN+rVV10": [8.8, 9.4, 9.8], "optB88-vdW": [10.4, 10.7, 10.9], "RPBE": [8.5, 9.2, 9.6], "range": [1.9, 1.5, 1.3], "range_without_RPBE": [1.6, 1.3, 1.1]}}, "from_the_gas": {"about": "Of an ideal gas that is trapped at every collision, and then either leaves or takes this step, on 15 sites a nm².", "collisions_per_site_and_s_at_10_Pa": [4200.0, 3800.0, 3500.0], "log10_chance_per_collision": {"rev-vdW-DF2": [0.0, 0.0, 0.0], "r²SCAN+rVV10": [0.0, 0.0, 0.0], "optB88-vdW": [0.0, 0.0, 0.0], "RPBE": [-7.5, -7.3, -7.2], "range": [7.5, 7.3, 7.2], "range_without_RPBE": [0.0, 0.0, 0.0]}}}, "in_rev-vdW-DF2": {"apart": {"Al(Me-amd)I2*": "Al to 1 Al and 1 Cu; N to 1 Al; I to 1 Al", "Al(Me-amd)I*": "Al to 1 Al and 1 Cu; N to 1 Al", "I*": "I to 1 Al and 1 Cu"}, "along_the_path": {"before": {"eV_against_the_top_on_the_structures_mesh": -0.09, "parting_Al1–I18_Å": 2.71, "bonded": "Al to 2 Al and 1 Cu; N to 1 Al; I to 1 Al"}, "top": {"eV_against_the_top_on_the_structures_mesh": 0.0, "parting_Al1–I18_Å": 3.7, "bonded": "Al to 1 Al and 1 Cu; N to 1 Al; I to 1 Al"}, "after": {"eV_against_the_top_on_the_structures_mesh": -0.03, "parting_Al1–I18_Å": 4.3, "bonded": "Al to 1 Al and 1 Cu; N to 1 Al; I to 1 Al and 1 Cu"}}, "at_the_top": {"bonds_to_the_slab_Å": {"Al1–Cu(s)": [2.33], "Al1–Al(s)": [2.89], "N12–Al(s)": [2.05], "I18–Al(s)": [2.67]}, "own_bonds_Å": {"Al1–N6": 1.96, "C2–N6": 1.45, "Al1–C7": 2.46, "N6–C7": 1.31, "C7–C8": 1.49, "Al1–N12": 2.09, "C7–N12": 1.4, "N12–C13": 1.48, "Al1–I17": 2.53}, "bader_charge_e": -0.34, "bader_charges_e": {"Al1": 2.01, "C2": 0.33, "N6": -1.36, "C7": 0.95, "C8": 0.0, "N12": -1.47, "C13": 0.29, "I17": -0.73, "I18": -0.68}, "work_function_eV": {"clean": 4.6, "with_it": 4.09}, "d_band_centre_of_the_bonded_atoms_when_clean_eV": -3.3, "largest_move_of_a_slab_atom_Å": 0.12, "wavenumbers_cm-1": "8 17 25 33 48 59 77 86 97 100 109 110 142 169 182 236 240 281 305 344 382 431 527 567 621 789 930 991 1025 1090 1098 1116 1141 1160 1283 1344 1393 1404 1409 1421 1430 1433 1437 1443 1567 2904 2918 2931 2989 2991 2997 3004 3030 3059", "structure_Å": "Al1 0.00 0.00 1.91; C2 2.41 1.60 3.33; H3 2.30 1.62 4.43; H4 3.49 1.57 3.08; H5 1.98 2.52 2.92; N6 1.70 0.46 2.78; C7 2.23 -0.73 2.66; C8 3.59 -1.12 3.12; H9 3.74 -2.21 3.05; H10 3.77 -0.80 4.16; H11 4.34 -0.63 2.48; N12 1.36 -1.59 1.98; C13 1.19 -2.95 2.52; H14 0.37 -3.44 1.98; H15 0.92 -2.90 3.59; H16 2.10 -3.57 2.39; I17 -1.82 -0.62 3.56; I18 -0.85 3.58 2.33; Cu(s) -0.19 0.29 -0.40; Al(s) 1.42 -1.55 -0.08; Al(s) -1.50 2.34 0.06"}}, "notes": ["No barrier was sought between the gas and its adsorbed state."], "doubts": ["Some of these results are doubtful; see the notes after them."], "notes_on_the_results": {"doubts": ["On a rigid slab the saddle has no imaginary mode, so its lowest one is left out of the rates."]}, "run_times": ["a search for a fragment's poses with the learned potential PET-MAD (90 atoms): 701 s on 16 vCPUs (AMD EPYC).", "a search for a step's saddles with the learned potential PET-MAD (90 atoms): 786 s on 16 vCPUs (Intel Xeon).", "rev-vdW-DF2 search for a saddle and its ends in our DFT code, with the learned potential PET-MAD choosing the steps (90 atoms): 3,026 s on 16 vCPUs (Intel Xeon).", "rev-vdW-DF2 relaxation of a slab in our DFT code (72 atoms): 53 s on 16 vCPUs (Intel Xeon).", "rev-vdW-DF2 single point on a slab in our DFT code, with a search for lower electronic states, 3 runs (72 to 90 atoms): 18 to 295 s each on 16 vCPUs (AMD EPYC, Intel Xeon).", "r²SCAN+rVV10 single point on a slab in our DFT code, with a search for lower electronic states, 2 runs (72 to 90 atoms): 131 to 322 s each on 16 vCPUs (AMD EPYC, Intel Xeon).", "optB88-vdW single point on a slab in our DFT code, with a search for lower electronic states, 2 runs (72 to 90 atoms): 32 to 117 s each on 16 vCPUs (Intel Xeon).", "RPBE single point on a slab in our DFT code, with a search for lower electronic states, 2 runs (72 to 90 atoms): 27 to 43 s each on 16 vCPUs (AMD EPYC).", "searches for saddles and their ends with a learned potential, and not DFT (90 atoms): 14 s on one shared H100.", "rev-vdW-DF2 force constants of an adsorbate by finite differences in our DFT code, 3 runs (90 atoms): 546 to 891 s each on 16 vCPUs (Intel Xeon)."]}